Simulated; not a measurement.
{"formula": "C2H6NiO6", "space_group": "P2_1/c", "property": "electric field gradients and quadrupole couplings", "method": {"name": "r²SCAN+U+rVV10 (U = 2.4 eV on Ni)", "program": "our DFT code", "known_error": "In our tests on 74 crystals, none a known magnet or with a U, 83 quadrupole couplings lay typically 10% from the measured ones, but small ones can be far off, and in four salts with nearly degenerate d orbitals Fe's Mössbauer splittings were mostly 1.6 to 3 times too large."}, "notes": ["The gradients are for atoms at rest. Vzz is the tensor's principal value of largest size. A coupling is the size of eQVzz/h, for the isotope's tabulated quadrupole moment Q (Stone, IAEA, INDC(NDS)-0833, 2021). A site's number counts its element's sites in the structure's order.", "The gradients are those of the magnetic state, whose order, uneven filling of the orbitals or slight distortion can give a site a gradient or an asymmetry that the structure's symmetry forbids. Where it makes a site's atoms differ, the largest is given. An NQR line leaves out the hyperfine field of that order, which would split it.", "Our tests had no ²H. Where water or a CH₃, NH₃ or NH₄ group turns, a measured coupling is an average, and can be far smaller.", "The remaining notes are on the crystal's structure and ground state.", "In our tests on oxides of divalent Mn or Ni, the gap in r²SCAN with a U was mostly too narrow, by up to 1.8 eV.", "r²SCAN+U+rVV10 can choose the wrong magnetic order, or give one to a crystal that really has none."], "caution": "Some of these results are doubtful; see the notes after them.", "values": {"sites": {"Ni1": {"Vzz_1e21_V_per_m2": 3.05, "asymmetry": 0.55, "isotope": "61Ni", "quadrupole_coupling_size_MHz": 11.9, "highest_NQR_line_MHz": 6.27}, "Ni2": {"Vzz_1e21_V_per_m2": -1.83, "asymmetry": 0.99, "isotope": "61Ni", "quadrupole_coupling_size_MHz": 7.15, "highest_NQR_line_MHz": 4.12}, "H1": {"Vzz_1e21_V_per_m2": 3.21, "asymmetry": 0.14, "isotope": "2H", "quadrupole_coupling_size_MHz": 0.222, "highest_NQR_line_MHz": 0.174}, "H2": {"Vzz_1e21_V_per_m2": 2.45, "asymmetry": 0.06, "isotope": "2H", "quadrupole_coupling_size_MHz": 0.169, "highest_NQR_line_MHz": 0.129}, "H3": {"Vzz_1e21_V_per_m2": 3.46, "asymmetry": 0.14, "isotope": "2H", "quadrupole_coupling_size_MHz": 0.239, "highest_NQR_line_MHz": 0.188}, "H4": {"Vzz_1e21_V_per_m2": 3.14, "asymmetry": 0.1, "isotope": "2H", "quadrupole_coupling_size_MHz": 0.217, "highest_NQR_line_MHz": 0.168}, "H5": {"Vzz_1e21_V_per_m2": 3.31, "asymmetry": 0.1, "isotope": "2H", "quadrupole_coupling_size_MHz": 0.229, "highest_NQR_line_MHz": 0.177}, "H6": {"Vzz_1e21_V_per_m2": 2.57, "asymmetry": 0.04, "isotope": "2H", "quadrupole_coupling_size_MHz": 0.178, "highest_NQR_line_MHz": 0.135}, "C1": {"Vzz_1e21_V_per_m2": 4.37, "asymmetry": 0.62}, "C2": {"Vzz_1e21_V_per_m2": 4.3, "asymmetry": 0.54}, "O1": {"Vzz_1e21_V_per_m2": -11.1, "asymmetry": 0.71, "Vzz_axis": "at 87° to its shortest bond (to C)", "isotope": "17O", "quadrupole_coupling_size_MHz": 6.85, "highest_NQR_line_MHz": 1.9}, "O2": {"Vzz_1e21_V_per_m2": -14.1, "asymmetry": 0.6, "Vzz_axis": "at 86° to the line to its nearest atom, an H", "isotope": "17O", "quadrupole_coupling_size_MHz": 8.71, "highest_NQR_line_MHz": 2.46}, "O3": {"Vzz_1e21_V_per_m2": -11.3, "asymmetry": 0.88, "Vzz_axis": "at 81° to the line to its nearest atom, an H", "isotope": "17O", "quadrupole_coupling_size_MHz": 7.01, "highest_NQR_line_MHz": 1.89}, "O4": {"Vzz_1e21_V_per_m2": -10.4, "asymmetry": 0.83, "Vzz_axis": "at 86° to its shortest bond (to C)", "isotope": "17O", "quadrupole_coupling_size_MHz": 6.44, "highest_NQR_line_MHz": 1.75}, "O5": {"Vzz_1e21_V_per_m2": -10.6, "asymmetry": 0.73, "Vzz_axis": "at 85° to its shortest bond (to C)", "isotope": "17O", "quadrupole_coupling_size_MHz": 6.55, "highest_NQR_line_MHz": 1.81}, "O6": {"Vzz_1e21_V_per_m2": -11.0, "asymmetry": 0.73, "Vzz_axis": "at 86° to its shortest bond (to C)", "isotope": "17O", "quadrupole_coupling_size_MHz": 6.79, "highest_NQR_line_MHz": 1.88}}}, "structure": {"cell": {"a": 8.487, "b": 6.891, "c": 9.249, "beta": 98.14}, "sites": [["Ni", "2a", 0, 0, 0], ["Ni", "2d", 0.5, 0, 0.5], ["H", "4e", 0.032, 0.1596, 0.2698], ["H", "4e", 0.1732, 0.0361, 0.6189], ["H", "4e", 0.2023, 0.1054, 0.2325], ["H", "4e", 0.2607, 0.6108, 0.4444], ["H", "4e", 0.286, 0.1112, 0.982], ["H", "4e", 0.4076, 0.7284, 0.7368], ["C", "4e", 0.174, 0.6082, 0.0683], ["C", "4e", 0.4755, 0.2124, 0.2192], ["O", "4e", 0.063, 0.7227, 0.0868], ["O", "4e", 0.0928, 0.1333, 0.1888], ["O", "4e", 0.2159, 0.0196, 0.922], ["O", "4e", 0.2863, 0.6495, -0.003], ["O", "4e", 0.4075, 0.0996, 0.2972], ["O", "4e", 0.4154, 0.2376, 0.5922]], "relaxed_in": "r²SCAN+U+rVV10 (U = 2.4 eV on Ni)", "starting_structure": "a calculated one from the Materials Project"}, "ground_state": {"method": "r²SCAN+U+rVV10", "program": "our DFT code", "energy_above_hull_meV_per_atom": 80, "magnetic_order": "antiferromagnetic"}, "notes_on_the_results": {"notes": ["By Löwdin's projections, O1's p orbital along the axis of Vzz holds 1.80 electrons, and the two across it 1.53 each on average; O2's p orbital along the axis of Vzz holds 1.95 electrons, and the two across it 1.58 each on average; O3's p orbital along the axis of Vzz holds 1.91 electrons, and the two across it 1.59 each on average. These counts move charge from anions to cations, so they compare only between sites with like neighbours, and to about 0.03 electron. In our tests such counts followed large changes of a gradient, but not always those of about 10%.", "The gradient at Ni1 and Ni2 is less sure than the known error says. In our repeats of gradients over 0.3 × 10²¹ V/m² that passed our other checks, our DFT code's and VASP's sizes differed by over a quarter at 17 of 48 sites of Ni and 12 of 44 of Ir, against 4% of all others.", "Where the asymmetry is near 1, Vzz's sign and axis say little.", "The remaining notes are on the crystal's structure and ground state.", "In rougher runs, whose k-points may differ, another magnetic order lies only 1.8 meV per Ni above the one that is given, and has a gap in r²SCAN+U+rVV10 that is about 0.3 eV narrower."]}, "run_times": {"this_property": ["Our DFT code, r²SCAN+U+rVV10 single point with electric field gradients (60 atoms, 80 k-points, spin-polarised): 2.0 min on 16 vCPUs (AMD EPYC).", "Our DFT code, r²SCAN+U+rVV10 single point (60 atoms, 80 k-points, spin-polarised): 2.7 min on 16 vCPUs (AMD EPYC).", "Together these used 76 vCPU-minutes."]}}